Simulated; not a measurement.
{"formula": "Ag3NbTe4", "space_group": "P-43m", "property": "lattice thermal conductivity", "of": {"temperature_K": 300}, "method": {"name": "the phonons' Boltzmann equation with three-phonon, four-phonon and isotope scattering, and wave-like tunnelling between branches, on forces from r²SCAN+rVV10", "program": "The DFT code, phono3py 4.13 and FourPhonon 1.3, with our own scripts for the force constants", "known_error": "In our test of r²SCAN near 300 K on 44 crystals that are bonded in three dimensions, it lay typically 13% above single crystals' measured values and 50% above polycrystals', and one in ten was off by a factor of 2."}, "notes": ["The crystal is taken as perfectly ordered, and any mixing of its elements on one kind of site, as in a solid solution, would usually lower the conductivity, and greatly if their masses differ widely.", "The conductivity is a mean over directions, for the perfect lattice as it is at 0 K, whether or not that survives to this temperature.", "The force constants were fitted to the forces in 78 randomly displaced supercells, with Born charges found by perturbation theory with r²SCAN.", "The strongest bonds set the cubic forces' share, which says little of a loosely held atom.", "The carriers' medians are weighted by the heat that each mode carries, and that of the free path needn't be the product of the other two. These medians follow whichever modes still carry the heat, so more scattering can raise them.", "Branches are counted from the lowest at each wavevector.", "The phonons' mesh has 1,331 wavevectors, and a listed mode's share of the heat is that of all its equivalent wavevectors together. The modes nearest Γ also stand for the longer waves that the mesh misses, so their shares, and those of the lowest frequencies, depend on the mesh. The four-phonon rates are sampled at random, so the lifetime and share of a mode that is scattered mostly that way can be far off.", "Tunnelling between branches is in the conductivity, and is left out of the shares of the heat and of the medians.", "Wavevectors q are in the reciprocal axes of the conventional cell.", "The values leave out spin–orbit coupling.", "The remaining notes are on the crystal's structure and ground state.", "r²SCAN+rVV10 puts Cu's and Ag's filled d levels too high, so such a compound's gap is typically 0.6 to 1.1 eV too narrow, and can close."], "structure": {"cell": {"a": 6.336}, "sites": [["Ag", "3c", 0, 0.5, 0.5], ["Nb", "1b", 0.5, 0.5, 0.5], ["Te", "4e", 0.2533, 0.2533, 0.2533]], "relaxed_in": "r²SCAN+rVV10", "starting_structure": "a calculated one, made by putting other elements into a structure from the Materials Project or the Crystallography Open Database and relaxing it with the learned potential PET-OMat"}, "values": {"conductivity_W_per_m_K": 2.8, "isotopically_pure_conductivity_W_per_m_K": 2.8, "conductivity_in_100_nm_grains_W_per_m_K": 1.3, "frequency_below_which_heat_is_carried_in_100_nm_grains_cm-1": {"50%": 26, "90%": 51}, "percent_of_heat_by_the_lowest_three_branches_in_100_nm_grains": 71, "lattice_thermal_diffusivity_mm2_per_s": 2.2, "isochoric_heat_capacity_MJ_per_m3_K": 1.26, "heat_carriers": {"median_free_path_nm": 96, "median_speed_km_per_s": 1.1, "median_lifetime_ps": 72, "percent_of_heat_capacity_that_carries_half_the_heat": 0.64}, "frequency_below_which_heat_is_carried_cm-1": {"50%": 17, "90%": 45}, "percent_of_heat_by_frequency_cm-1": {"0 to 10": 22, "10 to 20": 34, "20 to 30": 24, "30 to 40": 6, "40 to 50": 9, "50 to 60": 1, "over 60": 4}, "percent_of_heat_by_branch": {"1": 33, "2": 29, "3": 23, "4": 2, "5": 3, "6": 5, "7 to 24": 4}, "modes_that_carry_the_most_heat": [{"branch": 2, "at": "q = (1/11, 0, 0)", "equivalent_wavevectors": 6, "frequency_cm-1": 6, "speed_km_per_s": 1.1, "lifetime_ps": 1200, "percent_of_heat": 7.8}, {"branch": 1, "at": "q = (1/11, 0, 0)", "equivalent_wavevectors": 6, "frequency_cm-1": 6, "speed_km_per_s": 1.1, "lifetime_ps": 1200, "percent_of_heat": 7.8}, {"branch": 1, "at": "q = (1/11, 1/11, 0)", "equivalent_wavevectors": 12, "frequency_cm-1": 8, "speed_km_per_s": 1.2, "lifetime_ps": 550, "percent_of_heat": 6.5}, {"branch": 3, "at": "q = (1/11, 1/11, 0)", "equivalent_wavevectors": 12, "frequency_cm-1": 16, "speed_km_per_s": 2.3, "lifetime_ps": 130, "percent_of_heat": 5.8}, {"branch": 3, "at": "q = (1/11, 0, 0)", "equivalent_wavevectors": 6, "frequency_cm-1": 13, "speed_km_per_s": 2.6, "lifetime_ps": 140, "percent_of_heat": 4.7}, {"branch": 1, "at": "q = (2/11, 1/11, 0)", "equivalent_wavevectors": 24, "frequency_cm-1": 12, "speed_km_per_s": 1.1, "lifetime_ps": 230, "percent_of_heat": 3.3}, {"branch": 2, "at": "q = (2/11, 1/11, 0)", "equivalent_wavevectors": 24, "frequency_cm-1": 15, "speed_km_per_s": 1.5, "lifetime_ps": 78, "percent_of_heat": 2.5}, {"branch": 3, "at": "q = (2/11, 1/11, 0)", "equivalent_wavevectors": 24, "frequency_cm-1": 26, "speed_km_per_s": 2.2, "lifetime_ps": 38, "percent_of_heat": 2.4}], "heat_capacity_weighted_anharmonic_linewidth_percent_of_frequency": 2.3, "cubic_forces_at_classical_thermal_displacements_percent_of_harmonic": 21, "four_phonon_percent_of_heat_carrying_phonons_scattering": 29, "tunnelling_percent_of_conductivity": 2}, "ground_state": {"method": "r²SCAN+rVV10", "program": "dft", "energy_above_hull_meV_per_atom": 9, "magnetic_order": "none"}, "notes_on_the_results": {"notes": ["The conductivity would be 46% higher without four-phonon scattering, and 1% lower in the relaxation-time approximation.", "Our own correction for the longest sound waves, which phono3py's mesh samples poorly, gives 15% of the conductivity.", "The grains' walls are taken to scatter every phonon. The conductivity in grains includes 0.05 W/(m K) of tunnelling, which was calculated again with the walls' scattering added to the modes' widths.", "By the fitted force constants, the lowest optical mode at Γ is 36 cm⁻¹, with 56% of its kinetic energy on Ag and 44% on Te; and the lowest mode of the waves that double the cell, at X, is 19 cm⁻¹, moving the atoms mostly across the wavevector, with 54% of its kinetic energy on Te and 38% on Ag. Under 40 cm⁻¹ the fit can be off by tens of cm⁻¹, and can hide a weak instability. A mode can be low because its atoms are heavy, so these shares needn't show which atom is held most loosely.", "A separate calculation of its harmonic spectrum, by frozen waves, found no imaginary mode at its own wavevectors."]}, "run_times": {"this_property": ["Drawing of randomly displaced supercells: 1 s on 4 vCPUs (AMD EPYC).", "r²SCAN+rVV10 single point, 70 runs: from 9 s (32 atoms, 6 k-points) to 27 s (40 atoms, 18 k-points) on 16 vCPUs (AMD EPYC), summing to 16 min.", "r²SCAN+rVV10 single point, 12 runs (24 atoms): from 15 s to 25 s (both of those: 2×2×2 k-mesh) on 4 vCPUs (AMD EPYC), summing to 3.9 min.", "r²SCAN DFPT permittivity and Born charges with their ground state (8 atoms, 54 k-points, further k-points of its own for the field's response): 31 s on 4 vCPUs (AMD EPYC).", "phono3py and FourPhonon, phonon Boltzmann transport with three-phonon scattering and randomly sampled four-phonon processes, after a fit of force constants to given forces (8 atoms, 1,331 three-phonon q-points): 63 s on 16 vCPUs (AMD EPYC).", "Together these used 4.8 vCPU-hours."]}}